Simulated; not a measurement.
{"formula": "Am(HF)(BF4)2F", "space_group": "P2_1/m", "property": "effective masses", "method": {"name": "r²SCAN without spin–orbit coupling or phonons, as the bare bands' conductivity masses, averaged over each edge's carriers at 300 K", "program": "The DFT code and BoltzTraP2 26.3.1"}, "notes": ["A carrier's mass is the harmonic mean over directions.", "The distance to the next band is the least at one k-point, among the states within 0.1 eV of the edge.", "A density-of-states mass is that of one band with both spins which would hold as many carriers.", "The moments are held in their order, which a real crystal may have lost at 300 K. Another order, even of nearly the same energy, can halve or double a heavy mass.", "Values are capped at 50 mₑ. A heavier mass is only rough, and the interpolation's noise can make it far too light.", "In reality an actinide's 5f bands are much changed by spin–orbit coupling and by correlation, which are left out, so the figures for any edge that is made of them are only a rough guide.", "The remaining notes are on the crystal's structure and ground state.", "Nearly all the compounds of Am from which the hull is built are copies of like elements' compounds, so a missing competing phase is likelier than usual.", "A partly filled 5f shell has several states in r²SCAN, and a calculation can end in one that is up to 0.1 eV per atom above the lowest, with another gap and another ranking of the magnetic orders. In our tests against measurement, r²SCAN bound trivalent americium too weakly, by about 0.8 eV for each Am atom, and tetravalent by 0.4. So it can make americium divalent where it really isn't.", "The ground state's moments on americium are the spins alone, without the orbital moments that spin–orbit coupling brings. In trivalent americium, the usual kind, the orbital moment cancels the spin, so americium may really have no moment.", "r²SCAN puts the filled 5f levels of americium too high and the empty ones too low, so the real gap may be much wider than r²SCAN's, as it was by 1.5 to 2 eV in our tests of three dioxides.", "The ground state's two gaps alone don't show whether spin–orbit coupling has inverted the bands.", "With spin–orbit coupling a gap in r²SCAN is usually too narrow, unless the bands are inverted, so it needn't be nearer the real one than the gap without.", "r²SCAN can choose the wrong magnetic order, or give one to a crystal that really has none."], "caution": "Some of these results are doubtful; see the notes after them.", "values": {"electron_mass_mₑ": 17, "electron_masses_by_direction_mₑ": {"along b": 6.0, "along a": "over 50", "normal to the ab plane": "over 50"}, "electron_density_of_states_mass_mₑ": 9.2, "effective_density_of_conduction_states_at_300_K_per_cm3": 7e+20, "conduction_bottom_at": "Γ", "distance_to_the_next_conduction_band_of_its_spin_eV": 0.1, "distance_to_the_conduction_bottom_of_the_other_spin_eV": 2.58, "hole_mass_mₑ": 22, "hole_masses_by_direction_mₑ": {"along b": 7.9, "at 4° from the normal to the bc plane": "over 50", "at 4° from c": "over 50"}, "hole_density_of_states_mass_mₑ": 10, "effective_density_of_valence_states_at_300_K_per_cm3": 8e+20, "valence_top_at": "Γ", "distance_to_the_next_valence_band_of_its_spin_eV": 0.0, "distance_to_the_valence_top_of_the_other_spin_eV": "over 3"}, "structure": {"cell": {"a": 7.133, "b": 5.956, "c": 8.675, "beta": 113.04}, "sites": [["Am", "2e", 0.2338, 0.25, 0.1538], ["B", "2e", 0.4267, 0.25, 0.8095], ["B", "2e", 0.7418, 0.25, 0.5502], ["H", "2e", 0.9445, 0.25, 0.3597], ["F", "2a", 0, 0, 0], ["F", "2e", 0.2823, 0.25, 0.8841], ["F", "2e", 0.3365, 0.25, 0.6402], ["F", "2e", 0.5755, 0.25, 0.3958], ["F", "2e", 0.9225, 0.25, 0.5234], ["F", "2e", 0.9476, 0.25, 0.2496], ["F", "4f", 0.2644, 0.5583, 0.3583], ["F", "4f", 0.447, 0.5583, 0.1306]], "relaxed_in": "r²SCAN", "starting_structure": "a guess, made by putting other elements into another crystal's structure, with its cell estimated from like compounds, by learned potentials and a fit to DFT's volumes"}, "ground_state": {"method": "r²SCAN", "program": "dft", "energy_above_hull_meV_per_atom": 0, "magnetic_order": "ferromagnetic", "kind_of_order_is_decided_in_this_method": false}, "notes_on_the_results": {"notes": ["Electrons, whose edge lies at Γ: 6.00 mₑ along b, 120 along a and over 3300 normal to the ab plane, with a harmonic mean of 17.1. Their density-of-states mass, that of one band with both spins which would hold as many carriers as all their valleys do, is 9.21 mₑ. At the edge's own wavevector, the next band of its spin lies 0.28 eV higher. Among the states within 0.1 eV of the edge, that vertical distance falls to about 0.10 eV. The other spin's edge lies about 2.58 eV higher.", "Holes, whose edge lies at Γ: 7.86 mₑ along b, 170 at 4° from the normal to the bc plane and 450 at 4° from c, with a harmonic mean of 22.2. Their density-of-states mass, that of one band with both spins which would hold as many carriers as all their valleys do, is 10.0 mₑ. At the edge's own wavevector, the next band of its spin lies 0.08 eV lower. Among the states within 0.1 eV of the edge, that vertical distance falls to zero. The other spin's edge lies about 3.25 eV lower.", "The gap of these bands, 0.58 eV, is well under HSE06's, 3.50, so their edges may be other states than the real ones, or have other shapes.", "The remaining notes are on the crystal's structure and ground state.", "The magnetic order is undecided, since the lowest states are too close to rank with confidence."], "on_the_method": {"known_error": "We have no test on magnets or on bands as narrow as its electrons' and holes', whose masses depend strongly on the functional, and whose real carriers often hop as small polarons."}}, "run_times": {"this_property": ["r²SCAN single point with band energies, 4 runs (28 atoms, 120 k-points, spin-polarised): from 1.9 min (bands at 91 k-points) to 4.8 min (bands at 53 k-points) on 16 vCPUs (Intel Xeon), summing to 14 min.", "BoltzTraP2, band interpolation and Boltzmann transport (28 atoms, 10 bands, 124 irreducible k-points): 6 s on 4 vCPUs (Intel Xeon).", "Together these used 3.8 vCPU-hours."]}}